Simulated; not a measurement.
{"step": "Ni(CO)4* → Ni(CO)3* + CO*", "covered_by": "Si*, 18 in the cell, or 15.6 a nm²", "face": "NiSi₂(111)", "about": "Part of a network of reactions for the thermal atomic layer deposition of NiSi2 on itself. The slab was cut from the crystal at rev-vdW-DF2's lattice (a = 5.437 Å), and is 10.9 Å thick, with its lowest 50% of atoms held and Si outermost. In rev-vdW-DF2 it had the lowest surface energy of 18 endings of 9 low-index faces that aren't polar, each in its smallest cell, at chemical potentials midway between those of the film's equilibria with its two neighbouring solids. In rev-vdW-DF2's tests of this slab with Cl, CO and an adatom, a finer k-mesh than the energies' moved an energy of adsorption by up to 0.02 eV (2.5%), a wider cell (where the site was the same) by 0.009 eV (1.1%), and more held layers by 0.01 eV (1.2%), where the percentages are of those energies' mean size.", "method": "Plane-wave PAW DFT in our DFT code. rev-vdW-DF2 made the structures and vibrations, from starts that learned potentials proposed, and r²SCAN+rVV10, optB88-vdW and RPBE are single points on those structures. optB88-vdW is close kin to rev-vdW-DF2, so their agreement shows little. RPBE has no dispersion, so it binds large fragments too weakly, to the slab and to each other. A star marks what is adsorbed. Energies are electronic, with no zero-point energy unless they say so. PET-MAD ran with D3 dispersion. The slab is Ni36Si72, with its lowest 54 atoms held, in a cell of 1.15 nm² by 32.5 Å, with a dipole correction. Its k-mesh is 2×2 shifted for structures and 3×3 shifted for energies, which are extrapolated from a Gaussian smearing of 0.2 eV. Each energy had a search for lower electronic states. rev-vdW-DF2's also tested for a magnet, and the other methods have spin only where it found one. In a bond or a structure the slab's atoms are marked (s) and the layer's (l), and z is from the slab's highest atom under the layer alone. Atoms count as bonded within 1.22 times the sum of their covalent radii plus 0.1 Å, and hollows of different stacking aren't told apart. Wavenumbers are with the slab held still, so by the reduced mass the stretch of a bond to one of its atoms is too low, by up to about half where that atom is much the lighter. The layer is held still too, so the stretch of a heavy atom's bond to one of its light atoms can be several times too low. The layer serves as the surface. Its atoms stay near their places in the lowest arrangement found in which all touch the slab, and none of the slab's moves by over about 1.8 Å. Each energy is taken against that layer alone. Whatever the equation names is added to the whole layer. Whether such a layer would form, or last at a process's temperature, isn't tested here. Each reactant and product is at its lowest found, in a cell of its own with the whole layer. But Ni(CO)4* was sought by landing the free molecule, so a lower form may lie behind a barrier. A path may pass through such a form, and the values still count from the given one.", "the_layer_alone_in_rev-vdW-DF2": {"copies_by_their_bonds": {"Si to 1 Ni and 3 Si": 9, "Si to 1 Si": 9}, "contacts_of_bonding_length_between_copies": {"Si–Si": 27}}, "search": "The learned potential PET-MAD began 18 scans and 40 guesses with the bonds half made, and refined the lowest. DFT tried 2 of its lowest paths, and a lower one may exist. Moves between sites are taken to be faster than the step.", "known_errors": ["Against 15 barriers of small molecules on Ru, Rh, Ir and NiAl, derived from measurements (three are those of functionals that match molecular beams, one of them RPBE), the mean absolute error was 0.41 eV (46% of the mean size) in rev-vdW-DF2, 0.50 (55%) in r²SCAN+rVV10, 0.35 (39%) in optB88-vdW and 0.16 (18%) in RPBE. On average rev-vdW-DF2 put the 7 from the gas 0.56 eV (77%) too low, the 5 splittings on the surface 0.29 eV (31%) too low and the 3 recombinations 0.28 eV (22%) too high. In rev-vdW-DF2, 29 differences between them of over 0.2 eV (0.87 on average) were 58% off, and 86% had the right sign. So rev-vdW-DF2 missed our pass mark (0.2 eV and 25%, with differences under 50% off and 85% right in sign). RPBE met it. Trends between faces are barely tested. No measured case had a halogen, a precursor or a large ligand, or was on Mo or a silicide.", "In all 26 whole reactions that were checked against tabulated enthalpies (of metal halides, carbonyls and RuO₄), all four methods put the way from the gaseous precursor to the film too far uphill, by a mean 1.6 to 1.9 eV a molecule (47% to 57% of the mean size). Their spread doesn't show this error, and how it's shared among the steps is unknown.", "That check is of clean faces. Among spectators only two values were checked, water's binding among O on Ru and CO's barrier to burning among O on Rh (with 0.44 of a layer, against the measured 0.5), and the mean absolute error was 0.18 eV (20% of the mean size) in rev-vdW-DF2, 0.33 (37%) in r²SCAN+rVV10, 0.18 (21%) in optB88-vdW and 0.27 (30%) in RPBE. These are too few for a pass.", "A lower arrangement may exist. A fragment that is no step's reactant has seldom had such a start.", "Of 161 random states and tops on covered faces, a search twice as long from another seed found one lower by over 0.1 eV for 29 (18%), by 1.12 eV at most, and only a higher one for 25. It found one for 1 of the 2 that had none.", "In 14 random cases with no spin in the narrower cells, VASP's r²SCAN+rVV10 gave the saddles' heights over their two ends within 0.008 eV of this program's on average (1.0% of their mean size), and 0.04 eV at worst."], "outcome": "The top is a saddle that was converged on DFT's forces, with a negative curvature along its mode. DFT relaxations from its two sides gave the structures before and after it. Those could stop at 0.05 eV/Å, so either may be a shelf and no true minimum.", "top_above_the_reactants_eV": {"covered": {"rev-vdW-DF2": 0.63, "r²SCAN+rVV10": 0.66, "optB88-vdW": 0.66, "RPBE": 1.08, "range": "0.45 eV, 59% of their mean size (0.03 eV without RPBE)"}, "clean": {"rev-vdW-DF2": 0.44, "r²SCAN+rVV10": 0.42, "optB88-vdW": 0.51, "RPBE": 0.98}}, "top_above_the_free_molecule_eV": {"covered": {"rev-vdW-DF2": 0.33, "r²SCAN+rVV10": 0.31, "optB88-vdW": 0.23, "RPBE": 1.26, "range": "1.03 eV, 193% of their mean size (0.10 eV without RPBE)", "signs": "agree"}, "clean": {"rev-vdW-DF2": 0.07, "r²SCAN+rVV10": -0.01, "optB88-vdW": 0.01, "RPBE": 1.18}}, "top_above_the_products_eV": {"covered": {"rev-vdW-DF2": 0.53, "r²SCAN+rVV10": 0.56, "optB88-vdW": 0.58, "RPBE": 0.73, "range": "0.20 eV, 33% of their mean size (0.05 eV without RPBE)"}, "clean": {"rev-vdW-DF2": 0.6, "r²SCAN+rVV10": 0.64, "optB88-vdW": 0.61, "RPBE": 0.7}}, "reaction_energy_eV": {"covered": {"rev-vdW-DF2": 0.1, "r²SCAN+rVV10": 0.1, "optB88-vdW": 0.07, "RPBE": 0.35, "range": "0.28 eV, 181% of their mean size (0.03 eV without RPBE)", "signs": "agree"}, "clean": {"rev-vdW-DF2": -0.16, "r²SCAN+rVV10": -0.22, "optB88-vdW": -0.1, "RPBE": 0.28}}, "rise_of_the_top_from_the_clean_face_eV": {"rev-vdW-DF2": 0.26, "r²SCAN+rVV10": 0.32, "optB88-vdW": 0.22, "RPBE": 0.09, "range": "0.23 eV, 103% of their mean size (0.10 eV without RPBE)", "signs": "agree"}, "rates": {"about": "By transition-state theory, at kT/h over the highest in free energy of the top and the two sides, with no tunnelling, diffusion or count of equivalent paths. Where two fragments meet, a constant is per site, and is to be multiplied by both coverages. The adsorbate's atoms vibrate harmonically on a rigid slab, with imaginary modes and those under 50 cm⁻¹ raised to that, which understates the entropy of what is loosely bound. They leave out the layer's own vibrations and the entropy of its arrangements.", "°C": [200, 300, 400], "forward": {"rev-vdW-DF2_zero_point_change_to_the_top_eV": -0.03, "rev-vdW-DF2_prefactor_over_the_top_at_300_°C_per_s": "3.8e+11", "log10_rate_constant_per_s": {"rev-vdW-DF2": [5.1, 6.2, 7.0], "r²SCAN+rVV10": [4.8, 6.0, 6.8], "optB88-vdW": [4.9, 6.0, 6.9], "RPBE": [0.3, 2.3, 3.7], "range": [4.8, 3.9, 3.3], "range_without_RPBE": [0.3, 0.2, 0.2]}}, "backward": {"rev-vdW-DF2_zero_point_change_to_the_top_eV": 0.03, "rev-vdW-DF2_prefactor_over_the_top_at_300_°C_per_s": "1.4e+10", "log10_rate_constant_per_s": {"rev-vdW-DF2": [4.2, 5.2, 5.9], "r²SCAN+rVV10": [3.9, 4.9, 5.6], "optB88-vdW": [3.7, 4.7, 5.5], "RPBE": [2.1, 3.4, 4.4], "range": [2.1, 1.8, 1.5], "range_without_RPBE": [0.5, 0.5, 0.4]}}, "from_the_gas": {"about": "Of an ideal gas that is trapped at every collision, and then either leaves or takes this step, on 15 sites a nm².", "collisions_per_site_and_s_at_10_Pa": [6200.0, 5600.0, 5200.0], "log10_chance_per_collision": {"rev-vdW-DF2": [-8.2, -7.5, -6.9], "r²SCAN+rVV10": [-8.0, -7.3, -6.8], "optB88-vdW": [-7.2, -6.6, -6.2], "RPBE": [-18.2, -15.7, -13.9], "range": [11.0, 9.1, 7.7], "range_without_RPBE": [1.0, 0.9, 0.7]}}}, "in_rev-vdW-DF2": {"apart": {"Ni(CO)4*": "no bond to the slab", "Ni(CO)3*": "Ni to 1 Si", "CO*": "no bond to the slab"}, "along_the_path": {"before": {"eV_against_the_top_on_the_structures_mesh": -0.6, "parting_Ni1–C2_Å": 1.81, "bonded": "no bond to the slab"}, "top": {"eV_against_the_top_on_the_structures_mesh": 0.0, "parting_Ni1–C2_Å": 2.02, "bonded": "C to 1 Si"}, "after": {"eV_against_the_top_on_the_structures_mesh": -0.57, "parting_Ni1–C2_Å": 4.42, "bonded": "Ni to 1 Si"}}, "at_the_top": {"bonds_to_the_slab_Å": {"C2–Si(l)": [2.13]}, "own_bonds_Å": {"Ni1–C2": 2.02, "C2–O3": 1.18, "Ni1–C4": 1.83, "C4–O5": 1.16, "Ni1–C6": 1.8, "C6–O7": 1.15, "Ni1–C8": 1.8, "C8–O9": 1.15}, "bader_charge_e": -0.48, "bader_charges_e": {"Ni1": 0.58, "C2": 0.56, "O3": -1.08, "C4": 0.81, "O5": -1.11, "C6": 0.98, "O7": -1.1, "C8": 0.97, "O9": -1.1}, "work_function_eV": {"the_layer_alone": 4.77, "with_it": 4.77}, "wavenumbers_cm-1": "14i 15 25 39 47 61 69 82 84 112 202 271 278 306 324 403 427 431 439 462 477 493 511 1749 1922 2028 2058", "structure_Å": "Ni1 0.00 0.00 5.13; C2 -0.87 -1.71 4.52; O3 -1.28 -2.59 5.20; C4 0.85 1.61 4.93; O5 1.36 2.61 5.22; C6 1.28 -0.92 6.00; O7 2.08 -1.49 6.60; C8 -1.51 0.51 5.96; O9 -2.45 0.83 6.54; Si(l) -1.10 -1.98 2.42"}}, "notes": ["Ni(CO)4* is taken as it lands from the gas, with no full bond from its Ni to the slab. A form with one may be much lower, and may be the one in which it lands on another face.", "Ni(CO)3* is bound differently on the clean face (Ni to 1 Ni and 3 Si), so the two faces' values are of unlike states.", "CO* is bound differently on the clean face (C to 1 Si), so the two faces' values are of unlike states.", "In RPBE the reactant lies above the free molecule at this structure, so barriers and rates from that state mean little there."], "run_times": ["a search for a fragment's layers with the learned potential PET-MAD (129 atoms): 3,088 s on 16 vCPUs (AMD EPYC).", "anneals by molecular dynamics, and relaxations with a learned potential, and not DFT (126 atoms): 99 s on one shared H100.", "relaxations with a learned potential, and not DFT (126 atoms): 1 s on one shared H100.", "rev-vdW-DF2 relaxation of a slab in our DFT code, 2 runs (126 atoms): 89 to 155 s each on 16 vCPUs (AMD EPYC, Intel Xeon).", "rev-vdW-DF2 single point on a slab in our DFT code, with a search for lower electronic states, 4 runs (126 to 135 atoms): 61 to 1,271 s each on 16 vCPUs (AMD EPYC, Intel Xeon).", "a search for a fragment's poses with the learned potential PET-MAD (135 atoms): 1,398 s on 16 vCPUs (Intel Xeon).", "a search for a step's saddles with the learned potential PET-MAD (135 atoms): 3,894 s on 16 vCPUs (AMD EPYC).", "rev-vdW-DF2 search for a saddle and its ends in our DFT code, with the learned potential PET-MAD choosing the steps (135 atoms): 5,391 s on 16 vCPUs (Intel Xeon).", "r²SCAN+rVV10 single point on a slab in our DFT code, with a search for lower electronic states, 2 runs (126 to 135 atoms): 257 to 471 s each on 16 vCPUs (AMD EPYC, Intel Xeon).", "optB88-vdW single point on a slab in our DFT code, with a search for lower electronic states, 2 runs (126 to 135 atoms): 166 to 178 s each on 16 vCPUs (Intel Xeon).", "RPBE single point on a slab in our DFT code, with a search for lower electronic states, 2 runs (126 to 135 atoms): 45 to 85 s each on 16 vCPUs (AMD EPYC, Intel Xeon).", "rev-vdW-DF2 force constants of an adsorbate by finite differences in our DFT code, 2 runs (135 atoms): 610 to 2,458 s each on 16 vCPUs (AMD EPYC, Intel Xeon)."]}